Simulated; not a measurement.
{"formula": "SrCa6Mg", "space_group": "R-3m", "property": "Bader charges", "method": {"name": "r²SCAN, with Bader's analysis of the density", "program": "our DFT code", "known_error": "In our tests on over 100 crystals, our DFT code's and VASP's mean charges of an element differed by 0.01 e in the median, and by about 0.3 e at most, in perchlorates, where our DFT code's match a calculation with all the electrons."}, "notes": ["A Bader charge is not an oxidation state: in a salt it's usually smaller, and in an alloy it also counts how the atoms share the space.", "Our own script averages the atoms' charges, and gives any maximum of the density on a bond between two like atoms of a non-metal or metalloid to those atoms.", "Electrons between the atoms, as in an electride, count as an atom's unless the density has a maximum there."], "structure": {"cell": {"a": 12.641, "c": 7.335}, "sites": [["Sr", "3a", 0, 0, 0], ["Ca", "18h", 0.1564, 0.8436, 0.588], ["Mg", "3b", 0, 0, 0.5]], "relaxed_in": "r²SCAN", "starting_structure": "a calculated one from the Alexandria database"}, "values": {"mean_charges_e": {"Sr": 1.01, "Ca": 0.19, "Mg": -2.16}, "mean_basin_volumes_Å3": {"Sr": 30.8, "Ca": 39.8, "Mg": 68.7}}, "ground_state": {"method": "r²SCAN", "program": "our DFT code", "energy_above_hull_meV_per_atom": 104, "magnetic_order": "none"}, "run_times": {"this_property": ["Our DFT code, r²SCAN single point with Bader charges (8 atoms, 256 k-points): 43 s on 4 vCPUs (Intel Xeon)."]}}